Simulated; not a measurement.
{"formula": "Ta3Co5", "space_group": "Cmcm", "property": "relaxed structure and formation energy", "method": {"name": "r²SCAN", "program": "dft", "known_error": "On magnetic metals in our tests, it missed measured formation enthalpies by 0.08 eV per atom and volumes by 2% on average. Its competing phases and elements may have used any of our builds. Put on one zero, their energies agreed within 0.13 meV per atom in nine of ten, but about one magnetic run in fifty ended in another state."}, "notes": ["A learned potential took the relaxation's first steps, and DFT finished it. No distortion of lower symmetry was looked for, except any that an order of spins or orbitals brings, so the crystal may be unstable against one.", "The values with spin–orbit coupling rest on a further run, with no atom moved and the spins started along c. All the others leave it out.", "The hull is built from a list of measured and predicted phases of these elements, in the same method. Most of those were relaxed by a learned potential and then loosely by DFT, which in a few left the potential's cell as it was.", "In our tests the cohesive energies of 22 transition metals missed by 0.4 eV per atom on average, and a compound carries its elements' errors in proportion.", "The states at the Fermi level are averaged over about 0.1 eV.", "A label such as Ta1 counts that element's sites, in the structure's order.", "The formation energy is relative to bcc Ta and ferromagnetic fcc Co (lower in r²SCAN than its usual form).", "r²SCAN puts the magnetic metals Cr, Fe and Co too low in energy beside many of their compounds, so one that has been made can seem unstable, most of all where that element is among its competing phases. In our tests, the formation energies of CoSb, Co₂P, Zr₂Co, HfCo₂, FeGe, FeSi and Cr₃Si lay about 0.1 to 0.2 eV per atom above measured ones, but those of Pt's alloys with Cr or Fe (CrPt₃, FePt, FePt₃ and Fe₃Pt) lay about as far below.", "r²SCAN can give a metal moments that are too large, or that the real one lacks, and can choose the wrong order."], "caution": "Some of these results are doubtful; see the notes after them.", "structure": {"cell": {"a": 8.002, "b": 6.37, "c": 8.359}, "sites": [["Ta", "4c", 0, 0.021, 0.25], ["Ta", "8e", 0.291, 0, 0], ["Co", "4c", 0, 0.4877, 0.25], ["Co", "8f", 0, 0.2096, 0.5078], ["Co", "8g", 0.2373, 0.7472, 0.25]], "relaxed_in": "r²SCAN", "before_relaxation": {"source": "a calculated one from the Alexandria database", "space_group": "Cmcm", "cell": {"a": 8.22, "b": 6.099, "c": 8.414}, "sites": [["Ta", "4c", 0, 0.101, 0.25], ["Ta", "8e", 0.2885, 0, 0], ["Co", "4c", 0, 0.5017, 0.25], ["Co", "8f", 0, 0.2007, 0.5435], ["Co", "8g", 0.2209, 0.7696, 0.25]]}}, "values": {"formation_energy_eV_per_atom": -0.108, "energy_above_hull_meV_per_atom": 47, "cohesive_energy_eV_per_atom": 6.05, "band_gap_eV": 0.0, "states_at_fermi_level_per_eV_per_atom": 0.52, "unenhanced_sommerfeld_coefficient_mJ_per_K2_per_mol_of_atoms": 1.23, "density_g_per_cm3": 13.06, "volume_Å3_per_atom": 13.31, "magnetic_order": "antiferromagnetic", "kind_of_order_is_decided_in_this_method": false, "net_moment_μB_per_formula_unit": 0.0, "formation_energy_with_spin_orbit_eV_per_atom": -0.117, "band_gap_with_spin_orbit_eV": 0.0, "states_at_fermi_level_with_spin_orbit_per_eV_per_atom": 0.52, "dimensions_of_bonding": 3, "is_polar": false, "nearest_neighbours_Å": {"Ta–Co": 2.47, "Co–Co": 2.52}, "neighbours": {"Ta1": "9 Co (8 at 2.47 to 2.58 and 1 at 2.97 Å) and 4 Ta at 3.13 Å", "Ta2": "10 Co at 2.49 to 2.69 Å and 5 Ta (2 at 3.13, 2 at 3.25 and 1 at 3.34 Å)", "Co1": "8 Co at 2.52 to 2.80 Å and 5 Ta (4 at 2.68 and 1 at 2.97 Å)", "Co2": "6 Ta at 2.47 to 2.69 Å and 7 Co at 2.67 to 3.02 Å", "Co3": "6 Co at 2.52 to 3.02 Å and 6 Ta at 2.55 to 2.67 Å"}, "lowest_mixture_of_other_formulas": [{"formula": "TaCo", "space_group": "Pm-3m", "share_of_atoms": 0.75, "formation_energy_eV_per_atom": -0.207, "structure_is_from": "the Materials Project"}, {"formula": "Co", "share_of_atoms": 0.25}], "energy_above_that_mixture_meV_per_atom": 47}, "notes_on_the_results": {"notes": ["The crystal's relaxation moved far from the starting structure.", "Another structure of this formula, one from Alexandria in space group Cmmm, lies 2 meV per atom above the crystal, which counts as a tie, and has nearly the same volume.", "The magnetic order is undecided, since the lowest states are too close to rank with confidence."]}, "run_times": {"relaxation_and_ground_state": ["The learned potential PET-OMat, first guess at the structure, which DFT may not use (16 atoms): 10 s on 4 vCPUs (Intel Xeon).", "r²SCAN single point, 3 runs (16 atoms, spin-polarised): from 1.8 min (48 k-points) to 11 min (144 k-points, light settings) on 16 vCPUs (AMD EPYC), summing to 23 min.", "r²SCAN relaxation, 18 runs: from 22 s (16 atoms, 192 k-points, spin-polarised, 5 steps) to 2.3 min (32 atoms, 96 k-points, spin-polarised, 10 steps) on 16 vCPUs (AMD EPYC), summing to 19 min.", "r²SCAN single point, 2 runs (16 atoms): 14 s (144 k-points, light settings) and 21 s (48 k-points, spin-polarised) on 4 vCPUs (AMD EPYC).", "r²SCAN single point, 70 runs (spin-polarised): from 7 s (16 atoms, 144 k-points, light settings) to 2.4 min (32 atoms, 72 k-points, light settings) on 16 vCPUs, summing to 51 min.", "r²SCAN single point with band energies (32 atoms, 240 k-points, bands at 116 k-points, spin-polarised): 2.5 min on 16 vCPUs (AMD EPYC).", "r²SCAN single point with density of states (32 atoms, 54 k-points, 432-point k-mesh for the density of states, spin-polarised): 70 s on 16 vCPUs (AMD EPYC).", "r²SCAN+SOC single point with density of states (32 atoms, 54 k-points, 432-point k-mesh for the density of states): 4.3 min on 16 vCPUs (AMD EPYC).", "Together these used 27 vCPU-hours."]}}